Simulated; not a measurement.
{"formula": "Sm2Co7B3", "space_group": "P6/mmm", "property": "Bader charges", "method": {"name": "r²SCAN, with Bader's analysis of the density", "program": "our DFT code", "known_error": "In our tests on ten compounds of lanthanides with 4f in the core, our DFT code's charge on the lanthanide was 0.03 to 0.08 e higher than VASP's, and no other element's differed by more."}, "notes": ["Sites are numbered by element in the order of the structure's list, and are given only where an element's atoms differ by 0.05 e or more.", "A Bader charge is not an oxidation state: in a salt it's usually smaller, and in an alloy it also counts how the atoms share the space.", "Our own script averages the atoms' charges, and gives any maximum of the density on a bond between two like atoms of a non-metal or metalloid to those atoms.", "Electrons between the atoms, as in an electride, count as an atom's unless the density has a maximum there.", "The remaining notes are on the crystal's structure and ground state.", "Sm is calculated as trivalent, with its 4f electrons held in the core, so their moment and levels are left out. Its PAW file is pslibrary's, regenerated with an added f projector that was set by agreement with VASP.", "r²SCAN puts the magnetic metals Cr, Fe and Co too low in energy beside many of their compounds, so one that has been made can seem unstable, most of all where that element is among its competing phases.", "r²SCAN can give a metal moments that are too large, or that the real one lacks, and can choose the wrong order."], "structure": {"cell": {"a": 5.085, "c": 12.598}, "sites": [["Sm", "1a", 0, 0, 0], ["Sm", "1b", 0, 0, 0.5], ["Sm", "2e", 0, 0, 0.2637], ["Co", "2c", "1/3", "2/3", 0], ["Co", "6i", 0.5, 0, 0.154], ["Co", "6i", 0.5, 0, 0.3853], ["B", "2d", "1/3", "2/3", 0.5], ["B", "4h", "1/3", "2/3", 0.2709]], "relaxed_in": "r²SCAN", "starting_structure": "a calculated one from the Materials Project"}, "values": {"mean_charges_e": {"Sm": 1.44, "Co": -0.2, "B": -0.5}, "charges_of_unlike_sites_e": {"Co1": -0.21, "Co2": -0.22, "Co3": -0.16}, "mean_basin_volumes_Å3": {"Sm": 15.9, "Co": 12.0, "B": 8.5}}, "ground_state": {"method": "r²SCAN", "program": "our DFT code", "energy_above_hull_meV_per_atom": 56, "magnetic_order_without_4f_moments": "ferromagnetic"}, "run_times": {"this_property": ["Our DFT code, r²SCAN single point with Bader charges (24 atoms, 400 k-points, spin-polarised): 87 s on 16 vCPUs (AMD EPYC)."]}}